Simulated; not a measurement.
{"formula": "Mn2Ga5", "space_group": "P4/mbm", "property": "vacancy", "of": {"defect": "Mn vacancy", "charge": 0}, "method": {"name": "r²SCAN supercell, relaxed in a fixed cell", "program": "dft", "known_error": "In 25 pure metals the vacancy's energy was 0.3 eV from the measured one on average and up to 1.1 eV off; no alloy or metallic compound was checked, and of magnetic compounds only two oxides, whose O vacancies were 0.3 and 0.9 eV too high."}, "notes": ["It is in a ferromagnetic supercell of 56 atoms that repeats every 10.3 Å.", "In the compound the chemical potential of Mn is at most its element's, and wherever it is lower, the vacancy costs less by as much.", "The remaining notes are on the crystal's structure and ground state.", "r²SCAN can give a metal moments that are too large, or that the real one lacks, and can choose the wrong order."], "caution": "The crystal's structure or ground state is in some doubt; see the notes after the results.", "values": {"formation_energy_with_its_atom_put_in_its_element_eV": 0.92, "the_same_with_no_atom_moved_eV": 1.02, "element_as": "antiferromagnetic δ-Mn (space group Im-3m, lower in r²SCAN than its usual form)", "change_of_net_moment_muB": -2.2}, "structure": {"cell": {"a": 8.782, "c": 2.696}, "sites": [["Mn", "4g", 0.1793, 0.6793, 0], ["Ga", "2c", 0, 0.5, 0.5], ["Ga", "8j", 0.0639, 0.2064, 0.5]], "relaxed_in": "r²SCAN", "starting_structure": "a measured one from the Crystallography Open Database"}, "ground_state": {"method": "r²SCAN", "program": "dft", "energy_above_hull_meV_per_atom": 18, "magnetic_order": "ferromagnetic", "kind_of_order_is_decided_in_this_method": false}, "notes_on_the_results": {"notes": ["Relaxing moves the nearest atoms: 10 Ga by 0.04 Å inwards on average; 2 Mn by 0.02 Å outwards on average.", "A learned potential (PET-OMat) gave DFT its first guess, and found no other low minimum by pushing the atoms around this vacancy.", "The remaining notes are on the crystal's structure and ground state.", "The magnetic order is undecided, since the lowest states are too close to rank with confidence."]}, "run_times": {"this_property": ["The learned potential PET-OMat, relaxations of a supercell with a vacancy (55 atoms, 1 defect position): 25 s on 16 vCPUs (Intel Xeon).", "r²SCAN relaxation in a fixed cell, 2 runs (3×3×3 k-mesh, spin-polarised, 4 steps): 90 s (56 atoms) and 95 s (55 atoms) on 16 vCPUs (AMD EPYC).", "r²SCAN single point, 3 runs (spin-polarised): from 25 s (14 atoms, 768 k-points) to 5.0 min (55 atoms, 192 k-points) on 16 vCPUs (AMD EPYC), summing to 6.3 min.", "r²SCAN single point (14 atoms, 108 k-points, spin-polarised): 18 s on 4 vCPUs (AMD EPYC).", "Together these used 2.6 vCPU-hours.", "Its runs, timed or not, include those on the perfect crystal, but not any shared ones behind its element's energy."]}}